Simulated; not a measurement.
{"formula": "Zr6IrZn", "space_group": "R-3", "property": "orbital make-up of the electronic states", "method": {"name": "r²SCAN, with Löwdin's projections of the states", "program": "our DFT code", "known_error": "In our tests on 61 crystals, our DFT code and VASP agreed within 0.05 eV on a centre and 1 point on a share nine times in ten, but another choice of orbitals often changes a share by 10 to 60% of itself, and typically moves a centre by 0.1 eV, or by 0.3 for an early metal's d and 0.7 for a metal's p."}, "notes": ["Our DFT code projects the states on free atoms' orbitals, made orthogonal by Löwdin's method, and our own script averages over energy, so counts and shares are approximate.", "A shell's centre is the mean energy of the middle 80% of its filled states, over all its element's atoms, and its marks are the means around their 10% and 90% points. Its count includes its share of the bonds, so a formally empty shell has one too.", "In our tests against measurement (in arXiv:1505.05245 and arXiv:2007.11150), r²SCAN put the d states of Zn and Cd 1.6 to 3.2 eV too high.", "Energies are from the Fermi level, and states are counted down to −12 eV, or −17 for Zr 4d and Zn 3d. A shell may have gaps between its marks, so its centre is a mean and needn't be a level. Weight in a distant band can pull a mark far out, and the centre too.", "Densities of states are of both spins, and are converged to about 5%, except beside narrow peaks and in dips. Those at the Fermi level are averaged over about 0.1 eV, so beside a steep edge they take in its tail.", "The rest of the states lies in shells that aren't named, such as most elements' outer s, or in no orbital, as between the atoms. Most metals' empty p shells aren't projected on, so their neighbours' counts and shares take in part of that weight.", "These states are calculated without spin–orbit coupling, which would split Ir 5d."], "values": {"filled_shells": {"Zr 4d": {"electrons_per_atom": 3.2, "centre_eV": -1.55, "lower_mark_eV": -3.7, "upper_mark_eV": -0.3}, "Ir 5d": {"electrons_per_atom": 7.9, "centre_eV": -3.06, "lower_mark_eV": -3.7, "upper_mark_eV": -1.5}, "Zn 3d": {"electrons_per_atom": 9.9, "centre_eV": -6.9, "lower_mark_eV": -6.9, "upper_mark_eV": -6.9}}, "states_at_the_fermi_level_per_eV_per_atom": 1.06, "mean_states_per_eV_per_atom_in_ranges_from_the_fermi_level": {"−1.5 to 0 eV": 1.14, "−0.3 to 0 eV": 0.95, "0 to 0.3 eV": 1.06, "0 to 1.5 eV": 0.91}, "shares_at_the_fermi_level_percent": {"Zr 4d": 82, "Ir 5d": 5, "the rest": 13}, "states_at_the_fermi_level_per_eV_per_atom_of_its_element": {"Zr 4d": 1.16, "Ir 5d": 0.38, "Zn 3d": 0.027}}, "structure": {"cell": {"a": 7.982, "c": 8.902}, "sites": [["Zr", "18f", 0.0072, 0.2406, 0.235], ["Ir", "3a", 0, 0, 0], ["Zn", "3b", 0, 0, 0.5]], "relaxed_in": "r²SCAN", "starting_structure": "a calculated one from the Alexandria database"}, "ground_state": {"method": "r²SCAN", "program": "our DFT code", "energy_above_hull_meV_per_atom": 80, "magnetic_order": "none"}, "notes_on_the_results": {"notes": ["Within 1.5 eV of the Fermi level the density of states, per eV and atom and averaged over about 0.1 eV, is highest (1.34) at −1.20 eV. Within 1.5 eV of the Fermi level it is lowest (0.69) at +0.90 eV."]}, "run_times": {"this_property": ["Our DFT code, r²SCAN single point with density of states (8 atoms, 7×7×7 k-mesh, 12×12×12 k-mesh for the density of states): 22 s on 16 vCPUs (AMD EPYC)."]}}